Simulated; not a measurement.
{"formula": "Ho2ReC2", "space_group": "Pnma", "property": "Bader charges", "method": {"name": "r²SCAN, with Bader's analysis of the density", "program": "our DFT code", "known_error": "In our tests on ten compounds of lanthanides with 4f in the core, our DFT code's charge on the lanthanide was 0.03 to 0.08 e higher than VASP's, and no other element's differed by more."}, "notes": ["Sites are numbered by element in the order of the structure's list, and are given only where an element's atoms differ by 0.05 e or more.", "A Bader charge is not an oxidation state: in a salt it's usually smaller, and in an alloy it also counts how the atoms share the space.", "Our own script averages the atoms' charges, and gives any maximum of the density on a bond between two like atoms of a non-metal or metalloid to those atoms.", "Electrons between the atoms, as in an electride, count as an atom's unless the density has a maximum there.", "The values leave out spin–orbit coupling.", "The remaining notes are on the crystal's structure and ground state.", "Ho is calculated as trivalent, with its 4f electrons held in the core, so their moment and levels are left out. Its PAW file is pslibrary's, regenerated with an added f projector that was set by agreement with VASP.", "The ground state's values with spin–orbit coupling are our DFT code's without it, plus the changes that VASP finds in r²SCAN, since our DFT code can't add it with our PAW files that hold 4f electrons in the core."], "structure": {"cell": {"a": 6.526, "b": 5.073, "c": 9.798}, "sites": [["Ho", "4c", 0.0334, 0.25, 0.216], ["Ho", "4c", 0.1793, 0.25, 0.5565], ["Re", "4c", 0.2202, 0.25, 0.8662], ["C", "4c", 0.3225, 0.25, 0.049], ["C", "4c", 0.4528, 0.25, 0.7409]], "relaxed_in": "r²SCAN", "starting_structure": "a calculated one from the Materials Project"}, "values": {"mean_charges_e": {"Ho": 1.64, "Re": 0.09, "C": -1.68}, "charges_of_unlike_sites_e": {"Ho1": 1.59, "Ho2": 1.69, "C1": -1.77, "C2": -1.6}, "mean_basin_volumes_Å3": {"Ho": 15.4, "Re": 22.0, "C": 14.1}}, "ground_state": {"method": "r²SCAN", "program": "our DFT code", "energy_above_hull_meV_per_atom": 0, "magnetic_order_without_4f_moments": "none"}, "run_times": {"this_property": ["Our DFT code, r²SCAN single point with Bader charges (20 atoms, 280 k-points): 26 s on 16 vCPUs (AMD EPYC)."]}}